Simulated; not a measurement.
{"material": "amorphous SiO₂/largely crystalline HfO₂ with an oxide layer of 75% Ti and 25% Nb", "family": "dipole layers between amorphous silica and largely crystalline hafnia", "design": {"dopant": "Ti", "codopant": "Nb", "share": 25}, "added_cations_1e14_per_cm2": {"Nb": 1.81, "Ti": 5.44}, "method": "Learned potentials made this structure. NEP89 quenched the two films, and PET-MAD relaxed them, and then, with every mass set to 25 u, melted the middle of the stack at 5000 K, held it at 3200 K for 4.5 ps, cooled it to 1400 K in 9 ps and then to 100 K, and relaxed it. r²SCAN at 500 eV (PAW, Γ point, dipole correction) then relaxed it for up to 12 steps, towards 0.12 eV/Å. Atoms tagged 0 stayed where the potentials put them, and those tagged 2 moved as one body. The undoped stacks' and crystalline oxides' values were calculated beforehand in the DFT code, with the same PAW files. A threshold shift is the vacuum step of a blank, which is the same stack with a layer of HfO₂, less this stack's.", "check_against_measurements": "This method missed its check: for six elements, differences between mean shifts were 0.32 V off, where 0.25 was allowed and predicting no change gives 0.44. That supports a large change's direction, and not its size. The other quantities are unchecked. No measured shift was compared for Nb. Measured with Ti alone, in other stacks: about +0.25 V for 1 nm of its oxide (Maeng et al., Applied Physics Letters 96, 082905, 2010).", "limits": "There is no silicon channel, gate metal or fixed charge, and the layer was put at the interface by hand. The potentials have no explicit long-range electrostatics. PET-MAD's energies favour large dipoles more than r²SCAN's do, so it probably exaggerates differences between layers. The slab's free faces can set its gap. The melt's height is fixed by an assumed volume for each oxide, which the added thickness mostly repeats.", "note": "This is one small glass. Its step scatters from glass to glass by 0.6 to 1.2 V, depending on the layer, so only the mean of many is a prediction. A state's shares are as the DFT code divides it among the atoms, and another division would give other shares.", "zero_of_the_shifts": "The blank only adds HfO₂ to HfO₂, which should shift nothing, yet its vacuum step lies 0.26 ± 0.05 V from that of the stack with no layer, for an unknown cause. So the zero of these shifts is unsure by about that much, and those from the blank were mostly more negative than the measured ones. This layer's mean shift is negative from the blank and positive from the stack with no layer, so the calculation doesn't show which way it moves a threshold.", "threshold_shift_of_all_cells_V": {"mean": -0.107, "standard_error": 0.066, "cells": 125, "mean_from_the_stack_with_no_layer": 0.155}, "r2SCAN": {"vacuum_step_hafnia_less_silica_eV": -1.361, "slab_gap_eV": 3.414, "highest_filled_state_shares": {"O": 0.94, "Si": 0.0, "Hf": 0.02, "Nb": 0.0, "Ti": 0.03}, "lowest_empty_state_shares": {"O": 0.22, "Si": 0.01, "Hf": 0.03, "Nb": 0.14, "Ti": 0.6}, "threshold_shift_V": 0.307, "largest_force_left_eV_per_angstrom": 0.109, "dopants": {"Nb": {"effective_coordination_number": 4.28, "oxygen_bond_angstrom": 1.881, "share_of_its_oxygens_on_Si": 0.44, "share_of_its_oxygens_on_Hf": 0.22}, "Ti": {"effective_coordination_number": 4.23, "oxygen_bond_angstrom": 1.876, "share_of_its_oxygens_on_Si": 0.1, "share_of_its_oxygens_on_Hf": 0.52}}, "Si_O_Si_bridges": 45, "oxygens_on_one_Si": 6, "O_O_bonds": 0}, "structure_from_the_learned_potentials": {"cell_angstrom": [10.5, 10.5, 29.0], "elements": "O Si O O O Si Si Si Si O O Si O O Si O O Si O O O Si O O O O O Si Si Si O O O O O Si O Si O Si O O O Si Si O O O Si Si O O Si O Si O O O O O O Si O O Si O O O O O O Si Hf O O Hf O Hf O Hf O O Hf O Hf O O O O O Hf Hf Hf O O Hf O O O Hf O Hf O Hf O O O O Hf Hf Hf Hf O Hf O O O Hf O O O O O Hf O Hf O O O O Hf O O O O Hf O O O O O Hf O O Nb Ti O O O O O O O O Ti O O Ti O O O Nb O O O O Ti Ti Ti", "tags": "0001011010000111101011011110001101000101110000011001111010000110010101112222112111222211111122212211222211112211122221122121221111122111212222111111111111111111111111111", "positions_angstrom": [[9.705, 2.914, 5.214], [5.353, 4.503, 6.625], [2.316, 9.972, 5.738], [6.192, 3.728, 10.499], [0.91, 6.389, 7.554], [9.041, 6.061, 11.922], [6.042, 0.291, 11.395], [0.956, 6.766, 5.955], [1.382, 7.062, 11.604], [6.154, 0.969, 7.82], [7.594, 1.298, 5.652], [10.492, 2.656, 8.364], [0.578, 3.699, 7.269], [7.703, 8.798, 9.841], [4.906, 2.769, 10.76], [1.434, 7.223, 9.971], [1.815, 10.285, 10.483], [9.18, 1.547, 5.99], [5.246, 10.151, 10.112], [6.654, 5.392, 6.245], [1.26, 3.382, 11.484], [1.94, 9.967, 12.081], [1.204, 1.643, 8.742], [8.203, 0.649, 14.02], [7.805, 8.673, 14.645], [5.362, 1.676, 11.851], [9.378, 4.489, 11.958], [7.882, 5.614, 7.251], [3.874, 9.891, 6.275], [2.011, 6.292, 8.74], [10.423, 6.857, 12.295], [6.306, 6.358, 9.809], [5.508, 2.968, 6.108], [2.295, 5.768, 11.936], [10.183, 0.298, 5.641], [0.75, 9.684, 6.204], [4.953, 0.424, 5.572], [7.668, 7.233, 9.509], [9.308, 1.839, 7.589], [2.392, 4.429, 11.036], [9.869, 10.39, 9.892], [3.782, 3.722, 11.366], [0.666, 5.363, 5.132], [6.073, 1.426, 6.254], [3.725, 6.947, 6.437], [9.153, 5.271, 6.406], [5.13, 4.514, 8.246], [2.241, 4.84, 9.455], [10.155, 3.244, 11.338], [10.303, 4.247, 5.947], [4.221, 5.457, 5.98], [9.855, 3.185, 9.746], [0.835, 0.097, 9.207], [8.765, 9.356, 12.183], [6.313, 4.795, 9.319], [3.804, 10.355, 7.839], [7.52, 0.662, 10.816], [2.442, 7.147, 5.501], [4.506, 8.368, 6.2], [0.769, 9.697, 7.837], [0.193, 8.203, 5.738], [7.723, 9.679, 13.428], [6.237, 9.852, 12.721], [7.91, 7.113, 7.901], [4.909, 0.551, 8.789], [2.023, 8.372, 12.27], [7.689, 4.542, 8.472], [4.395, 1.971, 9.437], [3.37, 6.848, 8.034], [3.282, 0.118, 12.709], [8.818, 6.519, 10.379], [8.548, 9.922, 10.656], [0.966, 6.558, 23.43], [0.957, 2.556, 21.861], [0.966, 5.081, 22.046], [4.464, 1.304, 23.442], [2.782, 1.221, 20.104], [2.752, 10.308, 18.646], [2.715, 5.407, 23.862], [0.971, 2.369, 19.737], [1.452, 1.29, 17.945], [9.714, 8.916, 20.249], [6.213, 3.967, 22.336], [6.216, 0.156, 23.868], [0.962, 1.301, 23.441], [7.962, 10.334, 22.047], [9.606, 1.182, 19.095], [2.395, 3.809, 20.14], [4.203, 8.897, 18.126], [0.705, 3.683, 18.18], [6.218, 4.927, 18.468], [4.657, 2.174, 19.759], [7.964, 6.557, 23.432], [4.46, 7.805, 21.854], [0.964, 10.336, 22.04], [9.656, 5.106, 18.355], [2.712, 2.598, 23.816], [7.959, 2.557, 21.856], [4.423, 0.904, 18.135], [1.33, 2.685, 16.414], [6.216, 7.847, 23.809], [7.963, 1.306, 23.44], [4.465, 10.332, 22.053], [2.714, 3.966, 22.34], [9.75, 3.63, 20.235], [2.578, 7.159, 15.975], [6.467, 1.142, 19.598], [6.203, 6.442, 19.882], [6.213, 9.219, 22.337], [9.713, 9.222, 22.326], [6.131, 10.157, 18.014], [2.769, 4.947, 18.438], [2.364, 1.181, 15.402], [4.464, 6.552, 23.437], [2.707, 7.85, 23.807], [9.706, 2.602, 23.818], [7.959, 7.807, 21.847], [0.926, 7.719, 19.764], [2.781, 6.506, 19.861], [9.715, 5.412, 23.86], [4.463, 5.081, 22.046], [7.075, 3.745, 14.364], [9.714, 7.852, 23.797], [4.503, 7.567, 19.67], [4.46, 2.553, 21.857], [2.712, 9.218, 22.332], [4.178, 9.33, 15.364], [5.045, 1.715, 14.78], [7.982, 6.479, 18.046], [6.235, 8.995, 19.976], [8.014, 7.785, 19.682], [9.715, 0.158, 23.858], [6.214, 5.406, 23.86], [9.728, 6.444, 19.876], [6.876, 1.104, 16.796], [8.06, 2.407, 19.74], [2.709, 0.155, 23.861], [8.254, 9.319, 18.056], [7.963, 5.084, 22.044], [0.966, 7.806, 21.843], [6.211, 2.598, 23.811], [9.712, 3.969, 22.341], [6.34, 3.658, 20.202], [2.692, 9.008, 20.235], [10.028, 1.164, 13.96], [6.821, 5.544, 14.328], [0.094, 2.701, 14.776], [5.231, 6.469, 14.956], [10.303, 5.278, 16.323], [7.729, 6.256, 12.84], [1.045, 6.377, 18.138], [8.05, 3.826, 18.285], [9.92, 8.036, 16.418], [0.778, 0.002, 13.125], [7.98, 7.84, 16.309], [7.862, 6.18, 15.588], [9.749, 1.964, 12.24], [4.392, 7.481, 16.18], [4.509, 6.256, 17.858], [6.254, 8.369, 16.846], [10.034, 0.462, 16.136], [3.781, 0.409, 14.544], [0.974, 9.228, 18.273], [2.639, 4.066, 16.585], [5.933, 3.914, 16.689], [4.444, 3.832, 18.714], [9.932, 10.278, 17.754], [0.745, 6.79, 16.336], [6.422, 2.564, 15.705]]}, "structure_after_r2SCAN": {"cell_angstrom": [10.5, 10.5, 29.0], "elements": "O Si O O O Si Si Si Si O O Si O O Si O O Si O O O Si O O O O O Si Si Si O O O O O Si O Si O Si O O O Si Si O O O Si Si O O Si O Si O O O O O O Si O O Si O O O O O O Si Hf O O Hf O Hf O Hf O O Hf O Hf O O O O O Hf Hf Hf O O Hf O O O Hf O Hf O Hf O O O O Hf Hf Hf Hf O Hf O O O Hf O O O O O Hf O Hf O O O O Hf O O O O Hf O O O O O Hf O O Nb Ti O O O O O O O O Ti O O Ti O O O Nb O O O O Ti Ti Ti", "tags": "0001011010000111101011011110001101000101110000011001111010000110010101112222112111222211111122212211222211112211122221122121221111122111212222111111111111111111111111111", "positions_angstrom": [[9.705, 2.914, 5.214], [5.353, 4.503, 6.625], [2.316, 9.972, 5.738], [6.234, 3.711, 10.476], [0.91, 6.389, 7.554], [9.139, 6.057, 11.85], [6.086, 0.331, 11.333], [0.956, 6.766, 5.955], [1.391, 7.063, 11.586], [6.154, 0.969, 7.82], [7.594, 1.298, 5.652], [10.492, 2.656, 8.364], [0.578, 3.699, 7.269], [7.742, 8.798, 9.836], [4.929, 2.796, 10.739], [1.446, 7.22, 9.961], [1.891, 10.214, 10.395], [9.18, 1.547, 5.99], [5.263, 10.146, 10.101], [6.654, 5.392, 6.245], [1.383, 3.213, 11.36], [2.141, 9.912, 11.979], [1.204, 1.643, 8.742], [8.384, 0.714, 14.019], [8.123, 8.654, 14.383], [5.388, 1.702, 11.847], [9.704, 4.557, 11.924], [7.882, 5.614, 7.251], [3.874, 9.891, 6.275], [2.011, 6.292, 8.74], [10.418, 7.003, 12.264], [6.339, 6.362, 9.82], [5.508, 2.968, 6.108], [2.181, 5.692, 11.947], [10.183, 0.298, 5.641], [0.75, 9.684, 6.204], [4.953, 0.424, 5.572], [7.706, 7.229, 9.508], [9.308, 1.839, 7.589], [2.405, 4.396, 11.005], [9.892, 10.464, 9.807], [3.85, 3.799, 11.342], [0.666, 5.363, 5.132], [6.073, 1.426, 6.254], [3.725, 6.947, 6.437], [9.153, 5.271, 6.406], [5.13, 4.514, 8.246], [2.256, 4.842, 9.438], [10.258, 3.213, 11.289], [10.303, 4.247, 5.947], [4.221, 5.457, 5.98], [9.862, 3.228, 9.718], [0.878, 0.099, 9.183], [8.884, 9.52, 12.067], [6.323, 4.804, 9.316], [3.804, 10.355, 7.839], [7.519, 0.717, 10.683], [2.442, 7.147, 5.501], [4.506, 8.368, 6.2], [0.769, 9.697, 7.837], [0.193, 8.203, 5.738], [7.903, 9.807, 13.336], [6.358, 9.987, 12.721], [7.91, 7.113, 7.901], [4.909, 0.551, 8.789], [2.154, 8.319, 12.229], [7.689, 4.542, 8.472], [4.395, 1.965, 9.449], [3.37, 6.848, 8.034], [3.556, -0.014, 12.484], [8.893, 6.489, 10.301], [8.577, 9.996, 10.545], [1.579, 6.61, 22.952], [1.571, 2.608, 21.384], [1.579, 5.133, 21.568], [5.077, 1.356, 22.964], [3.331, 1.22, 19.652], [3.317, 10.376, 18.152], [3.329, 5.459, 23.384], [1.589, 2.407, 19.277], [2.059, 1.415, 17.448], [10.331, 8.984, 19.764], [6.827, 4.019, 21.858], [6.829, 0.207, 23.391], [1.576, 1.352, 22.964], [8.575, 10.386, 21.57], [10.224, 1.237, 18.708], [3.182, 3.764, 19.675], [4.746, 8.929, 17.702], [1.431, 3.801, 17.821], [6.829, 5.007, 18.0], [5.172, 2.273, 19.301], [8.578, 6.608, 22.955], [5.074, 7.856, 21.377], [1.577, 10.388, 21.563], [10.277, 5.113, 17.968], [3.326, 2.649, 23.338], [8.572, 2.609, 21.378], [5.023, 0.938, 17.719], [1.908, 2.895, 15.953], [6.83, 7.899, 23.332], [8.577, 1.357, 22.962], [5.078, 10.384, 21.575], [3.327, 4.017, 21.862], [10.332, 3.685, 19.737], [3.133, 7.233, 15.627], [6.981, 1.194, 19.316], [6.809, 6.504, 19.424], [6.827, 9.271, 21.86], [10.326, 9.273, 21.848], [6.717, 10.215, 17.7], [3.413, 5.0, 17.971], [2.985, 1.413, 14.953], [5.078, 6.604, 22.959], [3.321, 7.902, 23.329], [10.32, 2.653, 23.34], [8.573, 7.859, 21.37], [1.532, 7.771, 19.289], [3.359, 6.53, 19.419], [10.328, 5.464, 23.382], [5.077, 5.132, 21.569], [7.859, 3.541, 14.049], [10.328, 7.904, 23.319], [5.077, 7.613, 19.234], [5.074, 2.605, 21.379], [3.326, 9.27, 21.854], [4.666, 9.496, 15.106], [5.707, 1.735, 14.612], [8.596, 6.486, 17.63], [6.826, 9.054, 19.547], [8.616, 7.803, 19.243], [10.329, 0.209, 23.38], [6.828, 5.457, 23.383], [10.325, 6.494, 19.453], [7.612, 1.311, 16.726], [8.589, 2.433, 19.244], [3.323, 0.207, 23.383], [8.855, 9.31, 17.661], [8.577, 5.136, 21.567], [1.58, 7.858, 21.366], [6.824, 2.65, 23.333], [10.326, 4.021, 21.863], [6.922, 3.738, 19.717], [3.274, 9.051, 19.753], [10.277, 1.166, 13.838], [7.249, 5.33, 14.33], [0.507, 2.706, 14.479], [5.775, 6.542, 14.757], [10.99, 5.145, 15.908], [7.778, 6.11, 12.686], [1.608, 6.426, 17.694], [8.635, 3.867, 17.802], [10.47, 7.933, 15.942], [1.019, 0.036, 12.99], [8.54, 7.793, 15.95], [8.531, 6.135, 15.197], [9.795, 1.928, 12.126], [4.937, 7.614, 15.882], [5.089, 6.316, 17.477], [6.833, 8.401, 16.6], [10.466, 0.42, 15.782], [4.365, 0.517, 14.171], [1.542, 9.294, 17.802], [3.243, 4.247, 16.078], [6.631, 4.254, 16.042], [5.102, 3.832, 18.083], [10.465, 10.302, 17.444], [1.329, 6.742, 15.863], [7.118, 2.58, 15.4]]}, "run_times": ["melt and quench of 2 cells with the learned potential PET-MAD, 64 runs (169 atoms): 2,472 to 5,498 s each on 4 vCPUs (AMD EPYC, Intel Xeon).", "r²SCAN relaxation, 127 runs (169 atoms): 113 to 826 s each on 16 vCPUs (AMD EPYC, Intel Xeon).", "HSE06 single point, 4 runs (169 atoms): 507 to 950 s each on 16 vCPUs (AMD EPYC, Intel Xeon)."]}